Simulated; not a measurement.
{"formula": "Ba2Ge3", "space_group": "Imm2", "property": "electric field gradients and quadrupole couplings", "method": {"name": "r²SCAN", "program": "dft", "known_error": "In our tests on 74 crystals, 83 quadrupole couplings of various elements lay typically 10% from the measured ones, and within 25% four times in five, though small ones can be far off."}, "notes": ["The gradients are for atoms at rest. Vzz is the tensor's principal value of largest size. A coupling is the size of eQVzz/h, for the isotope's tabulated quadrupole moment Q (Stone, IAEA, INDC(NDS)-0833, 2021). A site's number counts its element's sites in the structure's order."], "caution": "Some of these results are doubtful; see the notes after them.", "values": {"sites": {"Ba": {"Vzz_1e21_V_per_m2": -4.56, "asymmetry": 0.57, "Vzz_axis": "towards a neighbouring Ge", "isotope": "137Ba", "quadrupole_coupling_size_MHz": 26.0, "highest_NQR_line_MHz": 13.7}, "Ge1": {"Vzz_1e21_V_per_m2": -10.7, "asymmetry": 0.35, "isotope": "73Ge", "quadrupole_coupling_size_MHz": 50.7, "highest_NQR_line_MHz": 8.37}, "Ge2": {"Vzz_1e21_V_per_m2": -2.04, "asymmetry": 0.88, "isotope": "73Ge", "quadrupole_coupling_size_MHz": 9.67, "highest_NQR_line_MHz": 1.51}, "Ge3": {"Vzz_1e21_V_per_m2": 9.05, "asymmetry": 0.42, "isotope": "73Ge", "quadrupole_coupling_size_MHz": 42.9, "highest_NQR_line_MHz": 7.05}}}, "structure": {"cell": {"a": 4.11, "b": 9.523, "c": 8.197}, "sites": [["Ba", "4d", 0, 0.2337, 0], ["Ge", "2a", 0, 0, 0.3345], ["Ge", "2a", 0, 0, 0.6336], ["Ge", "2b", 0, 0.5, 0.3051]], "relaxed_in": "r²SCAN", "starting_structure": "a calculated one from the Materials Project"}, "ground_state": {"method": "r²SCAN", "program": "dft", "energy_above_hull_meV_per_atom": 105, "magnetic_order": "none"}, "notes_on_the_results": {"notes": ["At Ge1, Ge2 and Ge3, a coarser mesh of k-points may change the gradient by up to a quarter, or by 0.04 × 10²¹ V/m² where it is small.", "Where the asymmetry is near 1, Vzz's sign and axis say little.", "The remaining notes are on the crystal's structure and ground state.", "Another structure of this formula, one from Alexandria in space group Cmcm, lies 42 meV per atom below the crystal."]}, "run_times": {"this_property": ["r²SCAN single point with electric field gradients (5 atoms, 2,880 k-points): 23 s on 16 vCPUs (Intel Xeon).", "r²SCAN single point with electric field gradients (5 atoms, 1,152 k-points): 38 s on 4 vCPUs (Intel Xeon).", "Together these used 8.7 vCPU-minutes."]}}